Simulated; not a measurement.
{"formula": "La3Nb2N6", "space_group": "I4/mmm", "property": "orbital make-up of the electronic states", "method": {"name": "r²SCAN, with Löwdin's projections of the states", "program": "our DFT code", "known_error": "In our tests on 61 crystals, our DFT code and VASP agreed within 0.05 eV on a centre and 1 point on a share nine times in ten, but another choice of orbitals often changes a share by 10 to 60% of itself, and typically moves a centre by 0.1 eV, or by 0.3 for an early metal's d and 0.7 for a metal's p."}, "notes": ["Our DFT code projects the states on free atoms' orbitals, made orthogonal by Löwdin's method, and our own script averages over energy, so counts and shares are approximate.", "A shell's centre is the mean energy of the middle 80% of its filled states, over all its element's atoms, and its marks are the means around their 10% and 90% points. Its count includes its share of the bonds, so a formally empty shell has one too.", "What a shell has below the lowest energy that is counted, as in the 2s bands of N, O and F, is left out, so its count can be short.", "Energies are from the Fermi level, and states are counted down to −12 eV. A shell may have gaps between its marks, so its centre is a mean and needn't be a level. Weight in a distant band can pull a mark far out, and the centre too.", "Densities of states are of both spins, and are converged to about 5%, except beside narrow peaks and in dips. Those at the Fermi level are averaged over about 0.1 eV, so beside a steep edge they take in its tail.", "The rest of the states lies in shells that aren't named, such as most elements' outer s, or in no orbital, as between the atoms. Most metals' empty p shells aren't projected on, so their neighbours' counts and shares take in part of that weight.", "The d shell of La is wide enough to take in part of the neighbours' states, so its weight in the filled states and at the Fermi level can be too high.", "The f shell of La is empty in the free atom, so its count is mixed in from other states, and its weight in the filled states and at the Fermi level depends much on the projection."], "structure": {"cell": {"a": 4.077, "c": 20.147}, "sites": [["La", "2a", 0, 0, 0], ["La", "4e", 0, 0, 0.1798], ["Nb", "4e", 0, 0, 0.3982], ["N", "4e", 0, 0, 0.3019], ["N", "8g", 0, 0.5, 0.0853]], "relaxed_in": "r²SCAN", "starting_structure": "a measured one from the Crystallography Open Database"}, "values": {"filled_shells": {"La 5d": {"electrons_per_atom": 1.4, "centre_eV": -3.99, "lower_mark_eV": -5.5, "upper_mark_eV": -1.8}, "La 4f": {"electrons_per_atom": 0.2, "centre_eV": -3.08, "lower_mark_eV": -4.9, "upper_mark_eV": -1.1}, "Nb 4d": {"electrons_per_atom": 2.9, "centre_eV": -4.78, "lower_mark_eV": -5.9, "upper_mark_eV": -2.3}, "N 2p": {"electrons_per_atom": 4.0, "centre_eV": -3.94, "lower_mark_eV": -5.7, "upper_mark_eV": -2.4}}, "states_at_the_fermi_level_per_eV_per_atom": 0.17, "mean_states_per_eV_per_atom_in_ranges_from_the_fermi_level": {"−1.5 to 0 eV": 0.063, "−0.3 to 0 eV": 0.12, "0 to 0.3 eV": 0.31, "0 to 1.5 eV": 0.5}, "shares_at_the_fermi_level_percent": {"Nb 4d": 40, "La 5d": 31, "N 2p": 13, "La 4f": 10, "the rest": 6}, "states_at_the_fermi_level_per_eV_per_atom_of_its_element": {"La 5d": 0.2, "La 4f": 0.065, "Nb 4d": 0.38, "N 2p": 0.043}}, "ground_state": {"method": "r²SCAN", "program": "our DFT code", "energy_above_hull_meV_per_atom": 0, "magnetic_order": "none"}, "notes_on_the_results": {"notes": ["Within 1.5 eV of the Fermi level the density of states, per eV and atom and averaged over about 0.1 eV, is highest (0.74) at +1.20 eV. Unaveraged, it is under 0.002, as in a gap or a very light band, from about −1.42 to −1.02 eV."]}, "run_times": {"this_property": ["Our DFT code, r²SCAN single point with density of states (11 atoms, 9×9×9 k-mesh, 17×17×17 k-mesh for the density of states): 34 s on 16 vCPUs (AMD EPYC)."]}}